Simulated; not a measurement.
{"formula": "PdAg4Sn", "space_group": "C2/m", "property": "orbital make-up of the electronic states", "method": {"name": "r²SCAN, with Löwdin's projections of the states", "program": "our DFT code", "known_error": "In our tests on 61 crystals, our DFT code and VASP agreed within 0.05 eV on a centre and 1 point on a share nine times in ten, but another choice of orbitals often changes a share by 10 to 60% of itself, and typically moves a centre by 0.1 eV, or by 0.3 for an early metal's d and 0.7 for a metal's p."}, "notes": ["Our DFT code projects the states on free atoms' orbitals, made orthogonal by Löwdin's method, and our own script averages over energy, so counts and shares are approximate.", "A shell's centre is the mean energy of the middle 80% of its filled states, over all its element's atoms, and its marks are the means around their 10% and 90% points. Its count includes its share of the bonds, so a formally empty shell has one too.", "Energies are from the Fermi level, and states are counted down to −12 eV, or −17 for Sn 5s and Sn 5p. A shell may have gaps between its marks, so its centre is a mean and needn't be a level. Weight in a distant band can pull a mark far out, and the centre too.", "Densities of states are of both spins, and are converged to about 5%, except beside narrow peaks and in dips. Those at the Fermi level are averaged over about 0.1 eV, so beside a steep edge they take in its tail.", "The rest of the states lies in shells that aren't named, such as most elements' outer s, or in no orbital, as between the atoms. Most metals' empty p shells aren't projected on, so their neighbours' counts and shares take in part of that weight.", "These states are calculated without spin–orbit coupling, which would split Sn 5p."], "structure": {"cell": {"a": 9.213, "b": 4.352, "c": 5.599, "beta": 109.16}, "sites": [["Pd", "2a", 0, 0, 0], ["Ag", "4i", 0.3305, 0, 0.1625], ["Ag", "4i", 0.3351, 0, 0.6733], ["Sn", "2c", 0, 0, 0.5]], "relaxed_in": "r²SCAN", "starting_structure": "a calculated one from the Alexandria database"}, "values": {"filled_shells": {"Pd 4d": {"electrons_per_atom": 9.5, "centre_eV": -2.57, "lower_mark_eV": -4.7, "upper_mark_eV": -1.5}, "Ag 4d": {"electrons_per_atom": 9.8, "centre_eV": -4.97, "lower_mark_eV": -6.2, "upper_mark_eV": -3.5}, "Sn 5s": {"electrons_per_atom": 1.6, "centre_eV": -7.71, "lower_mark_eV": -9.5, "upper_mark_eV": -1.7}, "Sn 5p": {"electrons_per_atom": 3.1, "centre_eV": -3.57, "lower_mark_eV": -6.4, "upper_mark_eV": -0.6}}, "states_at_the_fermi_level_per_eV_per_atom": 0.32, "mean_states_per_eV_per_atom_in_ranges_from_the_fermi_level": {"−1.5 to 0 eV": 0.35, "−0.3 to 0 eV": 0.3, "0 to 0.3 eV": 0.31, "0 to 1.5 eV": 0.28}, "shares_at_the_fermi_level_percent": {"Sn 5p": 31, "Pd 4d": 13, "Ag 4d": 11, "Sn 5s": 5, "the rest": 39}, "states_at_the_fermi_level_per_eV_per_atom_of_its_element": {"Pd 4d": 0.25, "Ag 4d": 0.053, "Sn 5s": 0.099, "Sn 5p": 0.59}}, "ground_state": {"method": "r²SCAN", "program": "our DFT code", "energy_above_hull_meV_per_atom": 98, "magnetic_order": "none"}, "notes_on_the_results": {"notes": ["Within 1.5 eV of the Fermi level the density of states, per eV and atom and averaged over about 0.1 eV, is highest (0.47) at the lower end of that range. Within 1.5 eV of the Fermi level it is lowest (0.25) at +1.15 eV."]}, "run_times": {"this_property": ["Our DFT code, r²SCAN single point with density of states (6 atoms, 567 k-points, 3,757-point k-mesh for the density of states): 35 s on 16 vCPUs (AMD EPYC)."]}}